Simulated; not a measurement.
{"formula": "TiNi3", "space_group": "P6_3/mmc", "property": "vacancy", "of": {"defect": "Ni vacancy", "site": ["Ni", "6g", 0.5, 0, 0], "charge": 0}, "method": {"name": "r²SCAN supercell, relaxed in a fixed cell", "program": "dft", "known_error": "In 25 pure metals the vacancy's energy was 0.3 eV from the measured one on average and up to 1.1 eV off; no alloy or metallic compound was checked, and of magnetic compounds only two oxides, whose O vacancies were 0.3 and 0.9 eV too high."}, "notes": ["It is in a supercell of 64 atoms that repeats every 9.7 Å.", "In the compound the chemical potential of Ni is at most its element's, and wherever it is lower, the vacancy costs less by as much.", "An element's sites are numbered in the order in which the structure lists them."], "values": {"formation_energy_with_its_atom_put_in_its_element_eV": 1.93, "the_same_with_no_atom_moved_eV": 2.03, "element_as": "ferromagnetic fcc Ni (space group Fm-3m)", "change_of_net_moment_muB": 0.0}, "structure": {"cell": {"a": 5.053, "c": 8.237}, "sites": [["Ti", "2a", 0, 0, 0], ["Ti", "2c", "1/3", "2/3", 0.25], ["Ni", "6g", 0.5, 0, 0], ["Ni", "6h", 0.8278, 0.6556, 0.25]], "relaxed_in": "r²SCAN", "starting_structure": "a measured one from the Crystallography Open Database"}, "ground_state": {"method": "r²SCAN", "program": "dft", "energy_above_hull_meV_per_atom": 0, "magnetic_order": "none"}, "notes_on_the_results": {"notes": ["Of the sites that DFT relaxed, the cheapest is Ni1.", "Relaxing moves the nearest atoms: 8 Ni by under 0.01 Å on average; 4 Ti by 0.08 Å inwards on average.", "A learned potential (PET-OMat) gave DFT its first guesses, and found no other low minimum by pushing the atoms around this vacancy. Also relaxed: Ni2, 0.12 eV higher (its largest move is Ti's 0.09 Å)."]}, "run_times": {"this_property": ["The learned potential PET-OMat, relaxations of a supercell with a vacancy (63 atoms, 2 defect positions): 25 s on 16 vCPUs (AMD EPYC).", "r²SCAN relaxation in a fixed cell, 3 runs (3×3×3 k-mesh, 4 steps): from 51 s (64 atoms) to 2.5 min (63 atoms) on 16 vCPUs, summing to 4.6 min.", "r²SCAN single point, 9 runs: from 31 s (16 atoms, 864 k-points) to 4.5 min (63 atoms, 6×6×6 k-mesh) on 16 vCPUs, summing to 16 min.", "r²SCAN single point (16 atoms, 108 k-points): 12 s on 4 vCPUs (AMD EPYC).", "Together these used 5.7 vCPU-hours.", "Its runs, timed or not, include those on the perfect crystal, but not any shared ones behind its element's energy."]}}